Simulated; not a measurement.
{"title": "H* → H(g), at a surface N atom on H-covered InN(000-1)", "sort": "desorption of a radical", "process": "epitaxy on InN from the vapour, or its doping, pretreatment or contamination", "equation": "H* → H(g)", "surface": "H-covered InN(000-1): the face that ends in N. Three top atoms in four bear H. The site is two neighbouring top atoms (N and N), which each bear H. The step takes place at the first of those two atoms. In the equation, * marks a group on the surface.", "series": [{"series": "desorption of a radical, as the crystal changes (reaction: H* → H(g); face: (000-1); cover of the other sites: H; other atom's group: H)", "what_changes": "the crystal", "here": "InN, at a surface N atom, with one top atom in four uncovered"}, {"series": "desorption of a radical, as the reaction changes (crystal: InN; face: (000-1); cover of the other sites: H; other atom's group: H; at a surface N atom, with one top atom in four uncovered)", "what_changes": "the reaction", "here": "H* → H(g)"}, {"series": "desorption of a radical, as the face changes (reaction: H* → H(g); crystal: InN; cover of the other sites: H; other atom's group: H)", "what_changes": "the face", "here": "(000-1), at a surface N atom, with one top atom in four uncovered"}], "method": {"slab": "The slab has 8 atomic layers, and was built at the bulk's r²SCAN+rVV10 lattice constants. Its lowest two layers are held, as is the underside's ending of H on three dangling bonds in four and NH₃ on the fourth. The top's reconstruction and cover were chosen, and weren't tested against others. For this record DFT relaxed all but the 45 held atoms of the slab's 126 (In₄₈N₅₁H₂₇), in a periodic cell of 12.25 by 12.25 Å at 120° (1.30 nm²) that is 25 Å high.", "dft": "Plane-wave PAW DFT in our DFT code, with a cutoff of 510 eV (around which the plane waves fade out), a 2×2 mesh of k-points shifted from Γ by 0.5 and 0.5 of a step, Gaussian smearing of 0.02 eV and a dipole correction. Each gas is one molecule in a box, at the same cutoff. Structures were converged on r²SCAN+rVV10's own forces, to 0.03 eV/Å unless a doubt says otherwise, by our optimiser, in which a learned potential only chooses the next point. Each energy is then a single point with a search for lower electronic states, magnetic ones included. The values in HSE06-D3(BJ), rev-vdW-DF2, RPBE and ωB97M-V are such single points on r²SCAN+rVV10's structures, and not those methods' own minima or saddles. RPBE has no dispersion term, so can put a state that dispersion binds, as it does a large adsorbed molecule, far too high.", "search": "Where a state's sites or forms were searched, that was done with the potential PET-MAD (PET-MAD-S 1.6, learned from r²SCAN without spin), with D3(BJ) added. DFT relaxed the lowest few, and its lowest is given, passing over any that were seen to have split or swapped atoms. A lower form may exist."}, "known_errors": ["Too few measurements were found to check this sort of step. Against the measured barrier to methyl's desorption from GaAs(001), whose face and coverage needn't be ours, r²SCAN+rVV10 was 0.37 eV too low (19% of its size). On the same structures the error was 0.26 eV (13%) in HSE06-D3(BJ), 0.36 eV (18%) in rev-vdW-DF2, 0.74 eV (38%) in RPBE.", "On our structures, mostly of non-metals, VASP's single points repeated 133 of r²SCAN+rVV10's barriers to 0.008 eV on average (1% of their mean size), and 159 reaction energies to 0.012 eV (1%). A finer k-mesh moved such values by under 0.01 eV on average (under 1%), and by 0.17 eV at most.", "Energies are electronic ones, extrapolated to no smearing, with no zero-point, thermal or entropy terms and no spin–orbit coupling. They hold for this slab and coverage, and the slab's size wasn't varied for this case."], "values": [{"quantity": "desorption energy", "definition": "The energy that it takes to break the N–H bond and carry the radical to the gas, with the surface relaxed before and after. No path between the two was calculated.", "eV": {"r²SCAN+rVV10": 4.7, "HSE06-D3(BJ)": 4.79, "rev-vdW-DF2": 4.78, "RPBE": 4.53}, "agreement": "The slab's 3 methods with dispersion agree on the sign, and span 0.09 eV, or 2% of r²SCAN+rVV10's value. RPBE, without dispersion, has the same sign as r²SCAN+rVV10."}], "states": {"about": "All of these are r²SCAN+rVV10's, unless a key names another method. An atom's number is its place in the cell, and a bonded neighbour is any atom within about 1.3 times the sum of the covalent radii, which at a saddle can be a mere contact. Atoms' moments are Hirshfeld's. A slab's gap and edges are those of the whole thin slab at its k-points, surface states and underside included, so they aren't the material's own. Those points omit Γ, so they can overstate even the slab's gap, and serve only to compare states. The dipole is the whole cell's, and is positive where its positive end is on top.", "each": [{"state": "the surface before", "formula": "In₄₈N₅₁H₂₇", "forms_relaxed_by_dft": 2, "bonded_neighbours_Å": {"N6": "H125 1.02, In17 2.16, In16 2.17, In20 2.17", "H125": "N6 1.02"}, "bader_charges_e": {"N6": -1.41, "H125": 0.34}, "gap_eV": {"r²SCAN+rVV10": 1.37, "HSE06-D3(BJ)": 1.98}, "band_edges_from_the_vacuum_eV": {"r²SCAN+rVV10": {"highest_filled": -4.44, "lowest_empty": -3.08}, "HSE06-D3(BJ)": {"highest_filled": -4.82, "lowest_empty": -2.84}}, "dipole_e_Å": 0.2, "positions_Å": "N6 4.09 3.54 17.67; In16 5.07 1.70 17.04; In17 2.04 3.54 16.99; In20 5.07 5.38 17.04; H125 4.07 3.54 18.69"}, {"state": "the surface after", "formula": "In₄₈N₅₁H₂₆", "forms_relaxed_by_dft": 2, "bonded_neighbours_Å": {"N6": "In17 2.13, In16 2.14, In20 2.14"}, "bader_charges_e": {"N6": -1.16}, "moments_muB": {"cell": 1.0, "N6": 0.77}, "gap_eV": {"r²SCAN+rVV10": 0.72, "HSE06-D3(BJ)": 1.53}, "band_edges_from_the_vacuum_eV": {"r²SCAN+rVV10": {"highest_filled": -4.56, "lowest_empty": -3.83}, "HSE06-D3(BJ)": {"highest_filled": -4.92, "lowest_empty": -3.39}}, "dipole_e_Å": 0.11, "positions_Å": "N6 4.10 3.54 17.44; In16 5.08 1.67 17.05; In17 2.02 3.54 16.98; In20 5.08 5.40 17.05"}, {"state": "H in the gas", "formula": "H", "bonded_neighbours_Å": {"H1": "none"}, "bader_charges_e": {"H1": 0.0}, "moments_muB": {"molecule": 1.0, "H1": 1.0}}]}, "run_times": ["relaxations with the learned potential PET-MAD and D3(BJ), 2 runs (125 to 126 atoms): 24 to 38 s each on 8 vCPUs (AMD EPYC, Intel Xeon).", "r²SCAN+rVV10 relaxation in our DFT code, with the learned potential PET-MAD choosing the steps, 4 runs (125 to 126 atoms): 77 to 718 s each on 16 vCPUs (AMD EPYC).", "r²SCAN+rVV10 single point in our DFT code, with a search for lower electronic states, 4 runs (125 to 126 atoms): 193 to 334 s each on 16 vCPUs (AMD EPYC, AMD EPYC 9755, Intel Xeon).", "rev-vdW-DF2 single point in our DFT code, with a search for lower electronic states, 2 runs (125 to 126 atoms): 159 to 282 s each on 16 vCPUs (AMD EPYC 9755, Intel Xeon).", "RPBE single point in our DFT code, with a search for lower electronic states, 2 runs (125 to 126 atoms): 99 to 142 s each on 16 vCPUs (AMD EPYC, Intel Xeon).", "HSE06-D3(BJ) single point in our DFT code, with a search for lower electronic states, 2 runs (125 to 126 atoms): 28 to 31 s each on one H100.", "ωB97M-V single point in our DFT code, with a search for lower electronic states (126 atoms): 64 s on one H100.", "r²SCAN+rVV10 relaxation of a molecule in our DFT code, with the learned potential PET-MAD choosing the steps (1 atoms): 35 s on 8 vCPUs (AMD EPYC).", "r²SCAN+rVV10 single point of a molecule in our DFT code, with a search for lower electronic states (1 atoms): 34 s on 8 vCPUs (AMD EPYC).", "rev-vdW-DF2 single point of a molecule in our DFT code, with a search for lower electronic states (1 atoms): 10 s on 8 vCPUs (AMD EPYC).", "RPBE single point of a molecule in our DFT code, with a search for lower electronic states (1 atoms): 7 s on 8 vCPUs (AMD EPYC).", "HSE06-D3(BJ) single point of a molecule in our DFT code, with a search for lower electronic states (1 atoms): 8 s on 8 vCPUs (AMD EPYC).", "ωB97M-V single point of a molecule in our DFT code, with a search for lower electronic states (1 atoms): 18 s on 8 vCPUs (AMD EPYC)."]}